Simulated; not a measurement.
{"formula": "Bi6GeTe10", "space_group": "R-3m", "property": "refractive index and optical absorption", "method": {"name": "r²SCAN+rVV10 by independent particles, moved to HSE06's gap, without excitons, local fields, phonons or spin–orbit coupling", "program": "dft", "known_error": "In our test on PbTe, whose gap spin–orbit coupling nearly closes, this method falsely made it a solar cell of 28% efficiency."}, "notes": ["Local fields would lower the index and the absorption most for light polarised perpendicular to its layers. In our tests on four layered semiconductors, that index less the one within the layers was 0.2 to 0.6 too high, so a large birefringence may be half the real one, and a small one many times too small or of the wrong sign. If p, d or f levels of Bi and Te form a band edge, spin–orbit coupling mixes them, which can brighten a weak or forbidden transition, though not one that parity forbids.", "The onsets share the error of HSE06's gap. In our tests on 56 compounds of Tl, Pb or Bi, HSE06 without spin–orbit coupling missed the measured gap by 0.5 eV on average, and was usually too wide.", "Coordinates of k are in the reciprocal axes of the conventional cell.", "The remaining notes are on the crystal's structure and ground state.", "Without spin–orbit coupling, the gap in r²SCAN+rVV10 of a compound of Pb, Bi or Po can be far wider than the real one, as it is in PbTe and Bi₂Te₃.", "With spin–orbit coupling a gap in r²SCAN+rVV10 is usually too narrow, so it needn't be nearer the real one than the gap without."], "caution": "Some of these results are doubtful; see the notes after them.", "structure": {"cell": {"a": 4.37, "c": 104.72}, "sites": [["Bi", "6c", 0, 0, 0.2365], ["Bi", "6c", 0, 0, 0.2979], ["Bi", "6c", 0, 0, 0.4693], ["Ge", "3a", 0, 0, 0], ["Te", "6c", 0, 0, 0.0519], ["Te", "6c", 0, 0, 0.1164], ["Te", "6c", 0, 0, 0.1809], ["Te", "6c", 0, 0, 0.349], ["Te", "6c", 0, 0, 0.4137]], "relaxed_in": "r²SCAN+rVV10", "starting_structure": "a guess, made by putting other elements into another crystal's structure, and relaxing or resizing it with learned potentials"}, "values": {"refractive_index_at_long_wavelengths": 5.18, "electronic_permittivity": 26.8, "refractive_index_at_589_nm": 7.41, "refractive_index_at_589_nm_by_polarisation": {"across c": 7.2, "along c": 7.82}, "birefringence_at_long_wavelengths": 0.24, "birefringence_at_589_nm": 0.622, "abbe_number": null, "onset_of_direct_absorption_at_1_per_μm_eV": 1.08, "onset_above_band_gap_eV": 0.16, "onset_of_direct_absorption_at_10_per_μm_eV": 1.4, "direct_absorption_at_589_nm_per_μm": 100, "efficiency_of_an_ideal_solar_cell_0.5_μm_thick_by_direct_absorption_percent": 26.6}, "ground_state": {"method": "r²SCAN+rVV10", "program": "dft", "energy_above_hull_meV_per_atom": 7, "magnetic_order": "none"}, "notes_on_the_results": {"notes": ["Spin–orbit coupling takes much of HSE06's gap, so this spectrum, which lacks it, may be far from the real one.", "Every transition is moved up by 0.16 eV, which makes the least direct gap 0.92 eV, as in HSE06. That is also its band gap.", "The transition across r²SCAN+rVV10's least direct gap, at the zone-boundary point k = (0, 0, 1.5), is weak: its Kane energy 2|p|²/m is 0.51 eV, as a mean over polarisations (0.00 across c and 1.5 along c). The first transition at that point whose mean Kane energy is 1 eV or more lies 0.16 eV higher.", "The polarisations' onsets lie close together: their spread, from where one reaches 1 per μm to where all do, is 0.01 eV.", "Up to 8 eV, the mean ε₂, smoothed, has peaks of 68 at 2.2 eV and 6.1 at 7.3 eV.", "Light of 589 nm lies above the direct gap, so the index there is the real part of a complex one, which we haven't tested and which can change fast with the wavelength. The mean index doesn't rise from 656 nm to 486, where it is 7.30 and 4.35, so it has no Abbe number.", "Sunlight (AM1.5G) offers 52.0 mA/cm² above the band gap of 0.92 eV, of which a film 500 nm thick on a mirror, with no reflection at its front, absorbs 45.7. With only the radiative loss of a perfect absorber with that gap, a film's efficiency would be 26.6%.", "Spin–orbit coupling, which is left out, leaves little or no band gap, and may move the onsets too. A solar cell's efficiency could be far from this one."]}, "run_times": {"this_property": ["HSE06 single point with band energies (17 atoms, 49 k-points, bands at 5 k-points): 50 s on 32 vCPUs (AMD EPYC).", "r²SCAN+rVV10 single point with independent-particle optics, 2 runs (17 atoms, 64 k-points): 63 s (1 k-point for the optics, 29 empty bands) and 22 min (99 empty bands) on 4 vCPUs (AMD EPYC).", "Together these used 2.0 vCPU-hours."]}}